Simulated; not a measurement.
{"formula": "Ba2CuOsO6", "space_group": "I4/mmm", "property": "band gap", "method": {"name": "HSE06, without phonons or spin–orbit coupling", "program": "dft", "known_error": "In our tests on 44 magnetic insulators of 3d metals, HSE06 missed the measured gap, mostly an edge of absorption, by 0.7 eV on average, and was usually too wide."}, "notes": ["The least direct gap is taken within one spin.", "HSE06's band edges were sought on its k-mesh, at points where the ground state's bands lie at or near their edges, and where its own levels pointed to a narrower gap. So a place that symmetry doesn't fix is usually taken from those bands, and is only rough.", "HSE06 with spin–orbit coupling isn't set up here for magnets.", "Spin–orbit coupling, which is left out, may change this gap.", "An atomic sphere holds only a third to three quarters of a 4d or 5d ion's spin.", "Coordinates of k are in the reciprocal axes of the conventional cell.", "The remaining notes are on the crystal's structure and ground state.", "r²SCAN binds monovalent Cu in oxides too weakly against divalent Cu and the metal, by about 0.1 eV for each Cu atom in our test against measurement. So it makes Cu₂O unstable against CuO and Cu, though the real one is stable.", "Without a U, r²SCAN can turn an insulating oxide or halide with moments into a metal.", "The magnetic orders were compared without spin–orbit coupling, which is strong on Os, and can change which is lowest.", "r²SCAN can give a metal moments that are too large, or that the real one lacks, and can choose the wrong order."], "caution": "Some of these results are doubtful; see the notes after them.", "values": {"band_gap_eV": 0.8, "gap_type": "indirect", "valence_top_at": "zone-boundary point k = (0.5, 0.5, 0)", "conduction_bottom_at": "zone-boundary point k = (0.5, 0, 0.5)", "least_direct_gap_eV": 0.86, "least_direct_gap_at": "near k = (0.5, 0.5, 0.5)", "band_gap_with_spin_orbit_eV": null, "sizes_of_the_largest_moments_within_atomic_spheres_μB": {"Os": 0.9, "Cu": 0.79, "O": 0.16}}, "structure": {"cell": {"a": 5.57, "c": 8.592}, "sites": [["Ba", "4d", 0, 0.5, 0.25], ["Cu", "2a", 0, 0, 0], ["Os", "2b", 0, 0, 0.5], ["O", "4e", 0, 0, 0.2785], ["O", "8h", 0.2548, 0.2548, 0]], "relaxed_in": "r²SCAN", "starting_structure": "a calculated one from the Materials Project"}, "ground_state": {"method": "r²SCAN", "program": "dft", "energy_above_hull_meV_per_atom": 16, "band_gap_eV": 0.0, "band_gap_with_spin_orbit_eV": 0.0, "magnetic_order": "ferromagnetic"}, "notes_on_the_results": {"notes": ["Both edges belong to the majority spin.", "HSE06's state is the lower of two that were found with the d or f orbitals filled differently, by 20 meV per atom.", "HSE06's run for the gap ends with other moments than the ground state's: the net moment per formula unit goes from 2.57 to 3.00 μB.", "HSE06 can hold up moments and open a false gap in a compound of a 4d or 5d metal that is really a metal, as many ruthenates and molybdates are.", "The structure was relaxed as a metal's, since r²SCAN leaves it no gap.", "The remaining notes are on the crystal's structure and ground state.", "The crystal's relaxation began in space group I4/m with 10 atoms in the primitive cell, and ended within 0.03 Å of the higher symmetry of space group I4/mmm."]}, "run_times": {"this_property": ["HSE06 single point with band energies, 3 runs (10 atoms, 5×5×5 k-mesh, spin-polarised): from 4.5 min to 5.8 min (both of those: bands at 10 k-points) on 16 vCPUs (AMD EPYC), summing to 16 min.", "PBEsol+U single point, 3 runs (10 atoms, 16 k-points, spin-polarised): 8 to 42 s each on 4 vCPUs (AMD EPYC), summing to 59 s.", "PBEsol+U search for the lowest filling of the orbitals (10 atoms, 16 k-points, spin-polarised, light settings): 2.1 min on 4 vCPUs (AMD EPYC).", "PBEsol+U single point, 2 runs (10 atoms, 16 k-points, spin-polarised): 9 to 12 s each on 4 vCPUs (AMD EPYC).", "Together these used 4.5 vCPU-hours."]}}